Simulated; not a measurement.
{"formula": "MgPtCu4", "space_group": "F-43m", "property": "relaxed structure and formation energy", "method": {"name": "r²SCAN", "program": "our DFT code", "known_error": "On alloys and other crystals with few anions or none in our tests, it missed measured formation enthalpies by 0.05 eV per atom and volumes by 1.5% on average. Its competing phases and elements may have used any of our builds. Put on one zero, their energies agreed within 0.13 meV per atom in nine of ten, but about one magnetic run in fifty ended in another state."}, "notes": ["A learned potential took the relaxation's first steps, and DFT finished it. No distortion of lower symmetry was looked for, except any that an order of spins or orbitals brings, so the crystal may be unstable against one.", "The values with spin–orbit coupling rest on a further run, with no atom moved. All the others leave it out. In our tests on six compounds, our DFT code and VASP differed by 0.01 eV per atom on average in the coupling's effect on the formation energy.", "The hull is built from a list of measured and predicted phases of these elements, in the same method. Most of those were relaxed by a learned potential and then loosely by DFT, which in a few left the potential's cell as it was.", "In our tests the cohesive energies of 22 transition metals missed by 0.4 eV per atom on average, and a compound carries its elements' errors in proportion.", "The states at the Fermi level are averaged over about 0.1 eV.", "The formation energy is relative to hcp Mg, fcc Pt and fcc Cu.", "Our list of phases has no other structure of this formula, so none was compared."], "values": {"formation_energy_eV_per_atom": -0.208, "energy_above_hull_meV_per_atom": 96, "cohesive_energy_eV_per_atom": 4.04, "band_gap_eV": 0.0, "states_at_fermi_level_per_eV_per_atom": 0.35, "unenhanced_sommerfeld_coefficient_mJ_per_K2_per_mol_of_atoms": 0.83, "density_g_per_cm3": 10.03, "volume_Å3_per_atom": 13.07, "magnetic_order": "none", "formation_energy_with_spin_orbit_eV_per_atom": -0.197, "band_gap_with_spin_orbit_eV": 0.0, "states_at_fermi_level_with_spin_orbit_per_eV_per_atom": 0.37, "dimensions_of_bonding": 3, "is_polar": false, "nearest_neighbours_Å": {"Cu–Cu": 2.4, "Mg–Cu": 2.82, "Pt–Cu": 2.82}, "neighbours": {"Mg": "12 Cu at 2.82 Å and 4 Pt at 2.94 Å", "Pt": "12 Cu at 2.82 Å and 4 Mg at 2.94 Å", "Cu": "6 Cu at 2.40 Å, 3 Pt at 2.82 Å and 3 Mg at 2.82 Å [icosahedron]"}, "lowest_mixture_of_other_formulas": [{"formula": "Cu", "share_of_atoms": 0.667}, {"formula": "MgPt", "space_group": "P4/mmm", "share_of_atoms": 0.333, "formation_energy_eV_per_atom": -0.912, "structure_is_by_analogy": true}], "energy_above_that_mixture_meV_per_atom": 96}, "structure": {"cell": {"a": 6.794}, "sites": [["Mg", "4a", 0, 0, 0], ["Pt", "4c", 0.25, 0.25, 0.25], ["Cu", "16e", 0.6249, 0.6249, 0.6249]], "relaxed_in": "r²SCAN", "before_relaxation": {"source": "a calculated one from the Alexandria database", "space_group": "F-43m", "cell": {"a": 6.877}, "sites": [["Mg", "4a", 0, 0, 0], ["Pt", "4c", 0.25, 0.25, 0.25], ["Cu", "16e", 0.6249, 0.6249, 0.6249]]}}, "notes_on_the_results": {"notes": ["No lower state came from starting with parallel or opposed spins."]}, "run_times": {"relaxation_and_ground_state": ["The learned potential PET-MAD, first guess at the structure, which DFT may not use (6 atoms): 10 s on 4 vCPUs (AMD EPYC).", "Our DFT code, r²SCAN single point, 9 runs: from 4 s (6 atoms, 5×5×5 k-mesh, spin-polarised) to 39 s (12 atoms, 256 k-points, spin-polarised, light settings) on 4 vCPUs, summing to 2.2 min.", "Our DFT code, r²SCAN relaxation (6 atoms, 8×8×8 k-mesh, 4 steps): 14 s on 4 vCPUs (Intel Xeon).", "Our DFT code, r²SCAN single point with band energies (6 atoms, 8×8×8 k-mesh, bands at 108 k-points): 8 s on 4 vCPUs (AMD EPYC).", "Our DFT code, r²SCAN single point with density of states (6 atoms, 6×6×6 k-mesh, 12×12×12 k-mesh for the density of states): 15 s on 4 vCPUs (Intel Xeon).", "Our DFT code, r²SCAN+SOC single point with density of states (6 atoms, 6×6×6 k-mesh, 12×12×12 k-mesh for the density of states): 15 s on 16 vCPUs (Intel Xeon).", "Together these used 16 vCPU-minutes."]}}